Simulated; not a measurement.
{"formula": "ZrTe1.5S1.5", "space_group": "P2_1/m", "property": "random alloy", "of": {"alloy": "Zr(Te1-xSx)3", "x": 0.5}, "method": {"name": "r²SCAN+rVV10 on a special quasirandom cell of 80 atoms, at 0 K and without the entropy of mixing; the gap is HSE06's without spin–orbit coupling, self-consistent on one k-point, plus what a dense mesh adds in the end members, and with degenerate band edges averaged", "program": "The DFT code, and icet 4.0 for the arrangement", "known_error": "In our tests on 27 semiconductors to which it gave under 1 eV, HSE06 missed the measured gap by 0.2 eV on average."}, "notes": ["A point with no name holds a band edge of an end member, and in the alloy may lie on a valley's slope.", "The distances are means over each shared site's 1 or 4 nearest atoms.", "Te is spread evenly over 3 kinds of site, though real atoms may prefer one.", "Coordinates of k are in the reciprocal axes of the conventional cell."], "caution": "Some of these results are doubtful; see the notes after them.", "structure": {"cell": {"a": 5.545, "b": 3.802, "c": 10.029, "beta": 97.4}, "sites": [["Zr", "2e", 0.2169, 0.25, 0.3479], [{"Te": 0.5, "S": 0.5}, "2e", 0.0375, 0.25, 0.8168], [{"Te": 0.5, "S": 0.5}, "2e", 0.6134, 0.25, 0.8228], [{"Te": 0.5, "S": 0.5}, "2e", 0.7373, 0.25, 0.4488]], "relaxed_in": "r²SCAN+rVV10", "starting_structure": "one between the relaxed ZrTe3 and ZrS3, both begun in the structure of ZrTe3, which is a measured one from the Crystallography Open Database"}, "values": {"band_gap_eV": 0.61, "band_gap_with_spin_orbit_eV": null, "gap_type": "indirect", "valence_top_at": "Γ", "conduction_bottom_at": "zone-boundary point k = (0.5, 0, 0)", "least_direct_gap_eV": 0.84, "gaps_to_the_conduction_edge_at_other_points_eV": {"zone-boundary point k = (0, 0, 0.5)": 0.8, "near k = (0.11, 0, −0.3)": 0.88, "near k = (0.22, 0, −0.02)": 1.08}, "bowing_at_this_x_eV": null, "end_members_gaps_in_this_structure_eV": {"ZrS3": 1.98}, "mixing_energy_meV_per_atom": 60.4, "interaction_parameter_eV_per_shared_site": 0.322, "formation_energy_eV_per_atom": -1.075, "density_g_per_cm3": 5.24, "volume_Å3_per_atom": 26.21, "volume_above_vegards_law_percent": 4.9, "mean_nearest_neighbour_distances_Å": {"Zr–Te": 2.95, "Zr–S": 2.78, "Te–Te": 2.73, "Te–S": 2.43, "S–S": 2.08}}, "ground_state": {"method": "r²SCAN+rVV10", "program": "dft", "energy_above_hull_meV_per_atom": 150}, "notes_on_the_results": {"notes": ["The gap with spin–orbit coupling has no value, since the coupling may have inverted r²SCAN+rVV10's bands, whose gap is 0.28 eV without it. Taken as it stands, the coupling's change of −0.04 eV would give 0.57 eV.", "The bowing has no value, since ZrTe3 has no gap in this structure.", "Among measured and predicted phases the hull is of ZrS2 (P-3m1), ZrTe5 (Cmcm) and Te, and lies 90 meV per atom below the end members in this structure, from which the mixing energy is taken.", "Two S atoms in the cell lie only 2.08 Å apart, against 2.71 for the nearest two of Te, so its values may be those of bonded pairs.", "The structure is the supercell's average, in ZrTe3's symmetry, and the atoms lie up to 0.55 Å from its sites. A learned potential took the relaxation's first steps, and DFT finished it.", "The formation energy is relative to ω-Zr (lower in r²SCAN+rVV10 than its usual form), orthorhombic S₈ and trigonal Te."]}, "run_times": {"this_property": ["r²SCAN+rVV10 single point, 4 runs (8 atoms): from 11 s (150 k-points, spin-polarised, light settings) to 19 s (40 k-points, spin-polarised) on 4 vCPUs, summing to 55 s.", "r²SCAN+rVV10 relaxation (8 atoms, 168 k-points, 10 steps): 29 s on 16 vCPUs (Intel Xeon).", "r²SCAN+rVV10 relaxation (8 atoms, 392 k-points, 6 steps): 37 s on 4 vCPUs (AMD EPYC 9R45).", "r²SCAN+rVV10 single point with band energies (8 atoms, 192 k-points, bands at 282 k-points): 3 s on one H100 GPU.", "r²SCAN+rVV10 single point with density of states (8 atoms, 80 k-points, 640-point k-mesh for the density of states): 23 s on 4 vCPUs (Intel Xeon Gold 6455B).", "r²SCAN+rVV10+SOC single point with density of states (8 atoms, 80 k-points, 640-point k-mesh for the density of states): 25 s on 16 vCPUs (AMD EPYC).", "The learned potential PET-MAD, first guess at the structure, which DFT may not use (8 atoms): 13 s on 4 vCPUs (AMD EPYC).", "r²SCAN+rVV10 single point, 4 runs (8 atoms): from 7 s to 11 s (both of those: 80 k-points) on 4 vCPUs (AMD EPYC), summing to 34 s.", "r²SCAN+rVV10 relaxation, 2 runs (8 atoms): 7 s (40 k-points, 4 steps) and 10 s (60 k-points, 8 steps) on 4 vCPUs (AMD EPYC).", "r²SCAN+rVV10 relaxation, 3 runs: from 8 s (8 atoms, 210 k-points, 3 steps) to 2.5 min (80 atoms, 2×2×2 k-mesh, 9 steps) on 16 vCPUs (AMD EPYC), summing to 2.8 min.", "r²SCAN+rVV10 single point with band energies, 2 runs: 6 s (8 atoms, 60 k-points, bands at 125 k-points) and 28 s (80 atoms, 1 k-point, bands at 5 k-points) on 16 vCPUs (AMD EPYC).", "r²SCAN+rVV10 single point with band energies, 3 runs (8 atoms): from 5 s (60 k-points, bands at 10 k-points) to 7 s (60 k-points, bands at 38 k-points) on 4 vCPUs (AMD EPYC), summing to 17 s.", "The learned potential PET-MAD, relaxations of the shaken end members, with the choice of their supercell (80 atoms): 52 s on 4 vCPUs (AMD EPYC).", "HSE06 single point with band energies, 3 runs (8 atoms, bands at 8 k-points): from 15 s (10 k-points) to 23 s (72 k-points) on 16 vCPUs (AMD EPYC), summing to 54 s.", "icet and the learned potential PET-MAD, search for a special quasirandom structure, and its relaxation to start DFT from (80 atoms): 95 s on 4 vCPUs (AMD EPYC).", "r²SCAN+rVV10+SOC single point with band energies (8 atoms, 10 k-points, bands at 8 k-points): 9 s on 4 vCPUs (AMD EPYC).", "r²SCAN+rVV10+SOC single point with band energies (80 atoms, 1 k-point, bands at 2 k-points): 68 s on 16 vCPUs (AMD EPYC).", "HSE06 single point with unfolded bands (80 atoms, 1 k-point, bands at 5 k-points): 34 min on 16 vCPUs (AMD EPYC).", "Together these used 11 vCPU-hours and 3 s of an H100.", "Of these, the runs added for a random alloy's supercell (methods run: r²SCAN+rVV10, a learned potential, HSE06, r²SCAN+rVV10+SOC) used 11 vCPU-hours and 3 s of an H100.", "A calculation may also rest on runs that weren't added for it.", "Its runs, timed or not, include those on its pure end members."]}}